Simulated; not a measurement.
{"formula": "PrMnB4", "space_group": "Pbam", "property": "surface energy and work function", "of": {"face": "(1 1 0)", "termination": "PrB, with B at 0.41 Å beneath it as cut"}, "method": {"name": "r²SCAN on a slab", "program": "our DFT code", "known_error": "In our r²SCAN tests on four faces of Fe and Ni, work functions were 0.25 to 1.0 eV too low, and Fe's mean surface energy matched measurement; other magnets' are untested."}, "notes": ["The slab was started in the crystal's magnetic order, and no other was tried at the face.", "The surface stress is rough: in our test on one face of a metal, it went from 0.8 to 1.9 N/m with the mesh and the thickness.", "The moments are sizes, for each element's outermost atoms, however deep those lie. Each is within a sphere whose radius is about 0.4 of its atom's shortest bond, so a change in that bond at the face changes the value by that alone.", "The cut breaks 42.1 Pr–B (2.71 to 2.83 Å), 12.6 Pr–Mn (3.10 to 3.18 Å), 8.4 B–B (1.89 to 1.94 Å) and 8.4 Pr–Pr (3.85 to 3.90 Å) bonds per nm², for the two new faces together.", "The slab is bare and stoichiometric. A learned potential (PET-OMat) chose its cut and starting positions, from which r²SCAN relaxed it. A reconstruction may have been missed, and no other thickness was tried.", "The remaining notes are on the crystal's structure and ground state.", "A real form can lie above another if it is made at high pressure or temperature. DFT can also misrank two forms, as r²SCAN puts rutile above anatase, and hcp Co above bcc.", "Pr is calculated as trivalent, with its 4f electrons held in the core, so their moment and levels are left out. Its PAW file is pslibrary's, regenerated with an added f projector that was set by agreement with VASP.", "r²SCAN can give a metal moments that are too large, or that the real one lacks, and can choose the wrong order."], "caution": "The crystal's structure or ground state is in some doubt; see the notes after the results.", "structure": {"cell": {"a": 6.089, "b": 11.819, "c": 3.568}, "sites": [["Pr", "4g", 0.1249, 0.1515, 0], ["Mn", "4g", 0.1311, 0.4149, 0], ["B", "4h", 0.0216, 0.6872, 0.5], ["B", "4h", 0.1106, 0.5453, 0.5], ["B", "4h", 0.1422, 0.9668, 0.5], ["B", "4h", 0.2211, 0.8175, 0.5]], "relaxed_in": "r²SCAN", "starting_structure": "a calculated one from the Materials Project", "slab": {"atoms": 48, "thickness_A": 10.8, "surface_cell": {"a": 3.57, "b": 13.32, "gamma": 90.0}}}, "values": {"surface_energy_J_per_m2": 2.27, "work_function_eV": 3.03, "tensile_surface_stress_averaged_over_directions_N_per_m": 2.4, "outer_atoms_move_out_from_slab_middle_A": {"B": -0.19, "Pr": 0.05}, "moment_within_spheres_of_topmost_atoms_μB": {"Mn": 2.4}, "their_moment_within_spheres_in_the_crystal_μB": {"Mn": 2.58}}, "ground_state": {"method": "r²SCAN", "program": "our DFT code", "energy_above_hull_meV_per_atom": 60, "magnetic_order_without_4f_moments": "antiferromagnetic"}, "notes_on_the_results": {"notes": ["The remaining notes are on the crystal's structure and ground state.", "Another structure of this formula, one built by analogy with a form of PrNiB₄, in space group I4/mmm, lies 22 meV per atom below the crystal."]}, "run_times": {"this_property": ["The learned potential PET-OMat, first guess at the structure, which DFT may not use (48 atoms): 12 s on 4 vCPUs (Intel Xeon).", "The learned potential PET-OMat, screening and relaxations of candidate slabs, 4 runs: from 77 s (at most 96 atoms, 1 face) to 8.9 min (at most 200 atoms, 8 faces) on 16 vCPUs (AMD EPYC), summing to 18 min.", "Our DFT code, r²SCAN relaxation in a fixed cell, 3 runs (spin-polarised, cell with vacuum): from 78 s (48 atoms, 33 k-points, 5 steps) to 6.9 min (96 atoms, 22 k-points, 6 steps) on 16 vCPUs, summing to 10 min.", "Our DFT code, r²SCAN single point, 6 runs (spin-polarised): from 76 s (48 atoms, 480 k-points) to 11 min (96 atoms, 48 k-points, cell with vacuum) on 16 vCPUs, summing to 25 min.", "Together these used 14 vCPU-hours.", "These runs were for 3 cuts of its faces together."]}}